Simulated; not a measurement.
{"formula": "ScCoGa2", "space_group": "Cmcm", "property": "orbital make-up of the electronic states", "method": {"name": "r²SCAN, with Löwdin's projections of the states", "program": "our DFT code", "known_error": "In our tests on 61 crystals, our DFT code and VASP agreed within 0.05 eV on a centre and 1 point on a share nine times in ten, but another choice of orbitals often changes a share by 10 to 60% of itself, and typically moves a centre by 0.1 eV, or by 0.3 for an early metal's d and 0.7 for a metal's p."}, "notes": ["Our DFT code projects the states on free atoms' orbitals, made orthogonal by Löwdin's method, and our own script averages over energy, so counts and shares are approximate.", "A shell's centre is the mean energy of the middle 80% of its filled states, over all its element's atoms, and its marks are the means around their 10% and 90% points. Its count includes its share of the bonds, so a formally empty shell has one too.", "Energies are from the Fermi level, and states are counted down to −12 eV, or −17 for Sc 3d, Ga 4s and Ga 4p. A shell may have gaps between its marks, so its centre is a mean and needn't be a level. Weight in a distant band can pull a mark far out, and the centre too.", "Densities of states are of both spins, and are converged to about 5%, except beside narrow peaks and in dips. Those at the Fermi level are averaged over about 0.1 eV, so beside a steep edge they take in its tail.", "The rest of the states lies in shells that aren't named, such as most elements' outer s, or in no orbital, as between the atoms. Most metals' empty p shells aren't projected on, so their neighbours' counts and shares take in part of that weight.", "The d shell of Sc is wide enough to take in part of the neighbours' states, so its weight in the filled states and at the Fermi level can be too high.", "The remaining notes are on the crystal's structure and ground state.", "r²SCAN puts the magnetic metals Cr, Fe and Co too low in energy beside many of their compounds, so one that has been made can seem unstable, most of all where that element is among its competing phases."], "values": {"filled_shells": {"Sc 3d": {"electrons_per_atom": 1.8, "centre_eV": -1.98, "lower_mark_eV": -6.0, "upper_mark_eV": -0.3}, "Co 3d": {"electrons_per_atom": 8.0, "centre_eV": -1.39, "lower_mark_eV": -2.8, "upper_mark_eV": -0.5}, "Ga 4s": {"electrons_per_atom": 1.1, "centre_eV": -6.76, "lower_mark_eV": -9.5, "upper_mark_eV": -2.6}, "Ga 4p": {"electrons_per_atom": 2.4, "centre_eV": -3.2, "lower_mark_eV": -7.5, "upper_mark_eV": -0.6}}, "states_at_the_fermi_level_per_eV_per_atom": 0.72, "mean_states_per_eV_per_atom_in_ranges_from_the_fermi_level": {"−1.5 to 0 eV": 1.13, "−0.3 to 0 eV": 0.8, "0 to 0.3 eV": 0.62, "0 to 1.5 eV": 0.41}, "shares_at_the_fermi_level_percent": {"Co 3d": 40, "Sc 3d": 28, "Ga 4p": 25, "Ga 4s": 2, "the rest": 5}, "states_at_the_fermi_level_per_eV_per_atom_of_its_element": {"Sc 3d": 0.8, "Co 3d": 1.16, "Ga 4s": 0.033, "Ga 4p": 0.35}}, "structure": {"cell": {"a": 3.986, "b": 9.435, "c": 6.49}, "sites": [["Sc", "4c", 0, 0.0714, 0.25], ["Co", "4c", 0, 0.7934, 0.25], ["Ga", "8f", 0, 0.3579, 0.0516]], "relaxed_in": "r²SCAN", "starting_structure": "a calculated one from the Open Quantum Materials Database"}, "ground_state": {"method": "r²SCAN", "program": "our DFT code", "energy_above_hull_meV_per_atom": 25, "magnetic_order": "none"}, "notes_on_the_results": {"notes": ["Within 1.5 eV of the Fermi level the density of states, per eV and atom and averaged over about 0.1 eV, is highest (1.58) at the lower end of that range. Within 1.5 eV of the Fermi level it is lowest (0.20) at +1.05 eV."]}, "run_times": {"this_property": ["Our DFT code, r²SCAN single point with density of states (8 atoms, 600 k-points, 3,240-point k-mesh for the density of states): 26 s on 16 vCPUs (AMD EPYC)."]}}